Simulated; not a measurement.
{"formula": "Sr2CdO2I2", "space_group": "P2_1/c", "property": "orbital make-up of the electronic states", "method": {"name": "r²SCAN+rVV10, with Löwdin's projections of the states", "program": "our DFT code", "known_error": "In our tests on 61 crystals, our DFT code and VASP agreed within 0.05 eV on a centre and 1 point on a share nine times in ten, but another choice of orbitals often changes a share by 10 to 60% of itself, and typically moves a centre by 0.1 eV, or by 0.3 for an early metal's d and 0.7 for a metal's p."}, "notes": ["Our DFT code projects the states on free atoms' orbitals, made orthogonal by Löwdin's method, and our own script averages over energy, so counts and shares are approximate.", "A shell's centre is the mean energy of the middle 80% of its filled states, over all its element's atoms, and its marks are the means around their 10% and 90% points. Its count includes its share of the bonds, so a formally empty shell has one too.", "What a shell has below the lowest energy that is counted, as in the 2s bands of N, O and F, is left out, so its count can be short.", "In our tests against measurement (in arXiv:1505.05245 and arXiv:2007.11150), r²SCAN put the d states of Zn and Cd 1.6 to 3.2 eV too high.", "Energies are from the valence-band top, and states are counted down to −12 eV, or −17 for Cd 4d. A shell may have gaps between its marks, so its centre is a mean and needn't be a level. Weight in a distant band can pull a mark far out, and the centre too.", "The shares of the highest filled and the lowest empty state are means over any states that are degenerate with them. Those within 0.3 eV can differ, since a flatter band nearby can outweigh that state.", "The empty d shell of Sr is projected on for the shares, and not for the counts.", "The d shell of Sr is wide enough to take in part of the neighbours' states, so its weight in the filled states can be too high.", "These states are calculated without spin–orbit coupling, which would split I 5p.", "The remaining notes are on the crystal's structure and ground state.", "The gap in r²SCAN+rVV10 is typically 20 to 30% too narrow, by our tests."], "caution": "Some of these results are doubtful; see the notes after them.", "structure": {"cell": {"a": 6.514, "b": 7.352, "c": 8.052, "beta": 114.65}, "sites": [["Sr", "4e", 0.387, 0.1378, 0.7913], ["Cd", "2a", 0, 0, 0], ["O", "4e", 0.3241, 0.1042, 0.0711], ["I", "4e", 0.1917, 0.6273, 0.904]], "relaxed_in": "r²SCAN+rVV10", "starting_structure": "a calculated one, made by putting other elements into a structure from the Materials Project or the Crystallography Open Database and relaxing it with the learned potential PET-OMat"}, "values": {"filled_shells": {"Cd 4d": {"electrons_per_atom": 9.9, "centre_eV": -7.14, "lower_mark_eV": -7.3, "upper_mark_eV": -6.8}, "O 2p": {"electrons_per_atom": 5.3, "centre_eV": -1.03, "lower_mark_eV": -2.7, "upper_mark_eV": -0.4}, "I 5p": {"electrons_per_atom": 5.7, "centre_eV": -2.06, "lower_mark_eV": -3.4, "upper_mark_eV": -0.7}}, "shares_within_0.3_eV_of_the_valence_band_top_percent": {"O 2p": 56, "I 5p": 33, "Cd 4d": 5, "Sr 4d": 2, "the rest": 4}, "shares_within_0.3_eV_of_the_conduction_band_bottom_percent": {"O 2p": 12, "I 5p": 3, "Sr 4d": 3, "Cd 4d": 2, "the rest": 80}, "shares_of_the_highest_filled_state_percent": {"O 2p": 57, "I 5p": 32, "Cd 4d": 5, "Sr 4d": 2, "the rest": 3}, "shares_of_the_lowest_empty_state_percent": {"O 2p": 11, "Cd 4d": 2, "Sr 4d": 2, "I 5p": 1, "the rest": 85}}, "ground_state": {"method": "r²SCAN+rVV10", "program": "our DFT code", "energy_above_hull_meV_per_atom": 38, "magnetic_order": "none"}, "notes_on_the_results": {"notes": ["The rest of the states lies in shells that aren't named, such as most elements' outer s, or in no orbital, as between the atoms. At the conduction-band bottom it is so large that the named shells are a poor description. Most metals' empty p shells aren't projected on, so their neighbours' counts and shares take in part of that weight.", "The remaining notes are on the crystal's structure and ground state.", "The crystal lies 38 meV per atom above another structure of this formula, one built by analogy with a form of Sr₂HgO₂I₂, in space group C2/m."]}, "run_times": {"this_property": ["Our DFT code, r²SCAN+rVV10 single point with density of states, 2 runs (14 atoms, 80 k-points, 640-point k-mesh for the density of states): 46 to 79 s each on 16 vCPUs (Intel Xeon).", "Of these, the runs added for the analysis of the shells (methods run: r²SCAN+rVV10) used 12 vCPU-minutes.", "Of these, the runs added for the analysis of the band edges (methods run: r²SCAN+rVV10) used 21 vCPU-minutes.", "A calculation may also rest on runs that weren't added for it."]}}